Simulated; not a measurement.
{"formula": "MnFeAl4", "space_group": "P4/mmm", "property": "altermagnetism and spin splitting", "method": {"name": "r²SCAN", "program": "dft", "known_error": "Its classing of a given order agreed with a second analysis for all 137 antiferromagnets in our tests, so it is as sure as the calculated order and structure."}, "notes": ["In the calculated order, spins are opposed in all of the Fe–Fe pairs at 3.03 Å and in none of the Mn–Mn pairs at 3.03 Å. The real crystal's pattern can be another.", "The remaining notes are on the crystal's structure and ground state.", "r²SCAN puts the magnetic metals Cr, Fe and Co too low in energy beside many of their compounds, so one that has been made can seem unstable, most of all where that element is among its competing phases.", "r²SCAN can give a metal moments that are too large, or that the real one lacks, and can choose the wrong order."], "structure": {"cell": {"a": 3.03, "c": 8.708}, "sites": [["Mn", "1a", 0, 0, 0], ["Fe", "1d", 0.5, 0.5, 0.5], ["Al", "2g", 0, 0, 0.3519], ["Al", "2h", 0.5, 0.5, 0.1649]], "relaxed_in": "r²SCAN", "starting_structure": "a calculated one from the Open Quantum Materials Database"}, "values": {"is_altermagnet": false, "largest_spin_moment_within_a_sphere_μB": 2.89}, "ground_state": {"method": "r²SCAN", "program": "dft", "energy_above_hull_meV_per_atom": 35, "magnetic_order": "antiferromagnetic"}, "notes_on_the_results": {"notes": ["It isn't an altermagnet, since a translation takes one spin's atoms to the other's, which makes the two spins' bands the same at every k-point. None of the orders that were searched is one."]}}